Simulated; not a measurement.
{"material": "amorphous B₁O₀.₆N₀.₆ on 4H-SiC", "family": "amorphous insulators on GaN and silicon carbide", "design": {"channel": "4H-SiC", "host": "B", "guest": null, "share": 0.4, "nitrogen": 0.5}, "what": "one periodic stack of amorphous B₁O₀.₆N₀.₆ and 4H-SiC(0001), with two interfaces", "formula": "B62C120H24N42O42Si120", "method": "Quenched from the melt with the learned potential PET-MAD, and partly relaxed in r²SCAN with the channel's inner planes held. The barriers use this stack's line-up, HSE06 edges for the channel, and dielectric-dependent PBE0 edges for the vibrating glass. The channel is two mirrored halves, whose backs are capped with hydrogen and face each other across a gap.", "check_against_measurements": {"summary": "Barriers for holes were compared with 18 photoemission values from three groups, mostly of simple oxides on GaN. A change of insulator within one group's values was 0.63 eV off, against 1.03 eV for predicting no change, but among the metal oxides alone it was hardly better than predicting no change. Barriers for electrons failed the same check (1.6 eV off, no better than no change), and oxynitrides, the interface's own dipole and the other properties are unchecked.", "properties": {"barrier for holes": {"bar": "missed, with an error in a change of 0.63 eV, where 0.5 was allowed and predicting no change gives 1.03", "least_change_taken_as_resolved": "0.65 eV"}}, "failed": {"barrier for electrons": "an error in a change of 1.63 eV, against a bar of 0.50 and 1.60 for predicting no change"}}, "known_limit": "Against 12 measured cases on GaN and SiC, ten of this method's conduction edges were within about 0.8 eV, as often high as low. MgO's was about 3 eV too low, and that of an oxide of Al and Ti 1.5 eV too high. So a change in the barrier for electrons between insulators was no better than predicting none.", "caveats": ["By our own rule, a cell is partly crystallised if its cations' strongest Bragg peak is over half a perfect crystal's. Glassy ones have 0.15 to 0.4 of it, and some lie between.", "The hybrid's gaps of these glasses can miss those of real films by about 2 eV either way. Silica's is 9.9 eV against a measured 8.9 (Afanas'ev and Stesmans, 2000), and MgO's barriers on GaN are 2.3 eV for holes and 0.1 for electrons, against a measured 1.2 and 2.8 (Supardan and colleagues, 2019)."], "quench_ps": 13.8, "partly_crystallised": false, "strongest_bragg_peak_of_the_cations": 0.15, "barriers_ev": {"electrons": 2.785, "holes": 0.977}, "r2scan_gap_at_one_k_point_ev": 1.358, "largest_force_left_ev_angstrom": 0.096, "structure_from_learned_potential": {"lattice_angstrom": [[9.228, 5.328, 0.0], [-9.228, 5.328, 0.0], [0.0, 0.0, 46.206]], "sites_fractional": [["Si", 0.0054, 0.5009, 0.5941], ["Si", 0.1664, 0.8467, 0.5964], ["Si", 0.9966, 0.007, 0.594], ["Si", 0.1867, 0.3424, 0.5926], ["Si", 0.3387, 0.673, 0.5925], ["Si", 0.3398, 0.1673, 0.5912], ["Si", 0.509, 0.5092, 0.5908], ["Si", 0.6676, 0.84, 0.5904], ["Si", 0.5031, 0.0006, 0.5923], ["Si", 0.6656, 0.3349, 0.5943], ["Si", 0.8285, 0.6684, 0.5922], ["Si", 0.8461, 0.1761, 0.5931], ["C", 0.1677, 0.6747, 0.5825], ["C", 0.3348, 0.999, 0.5793], ["C", 0.1698, 0.1674, 0.5802], ["C", 0.3413, 0.5087, 0.5781], ["C", 0.5009, 0.8369, 0.5773], ["C", 0.5035, 0.3372, 0.579], ["C", 0.6701, 0.6741, 0.5775], ["C", 0.8348, 0.0059, 0.5788], ["C", 0.6719, 0.1714, 0.5812], ["C", 0.835, 0.5012, 0.5813], ["C", 0.9982, 0.8377, 0.5813], ["C", 0.0124, 0.3403, 0.5793], ["Si", 0.1667, 0.6687, 0.5397], ["Si", 0.3329, 0.9985, 0.5385], ["Si", 0.1665, 0.1665, 0.5387], ["Si", 0.3343, 0.5016, 0.5379], ["Si", 0.4997, 0.8335, 0.5375], ["Si", 0.5007, 0.3338, 0.5382], ["Si", 0.667, 0.668, 0.5375], ["Si", 0.8337, 0.0012, 0.5382], ["Si", 0.6676, 0.1676, 0.5391], ["Si", 0.8334, 0.4996, 0.5392], ["Si", 0.9999, 0.8342, 0.5392], ["Si", 0.0026, 0.3347, 0.5386], ["C", 0.1667, 0.5, 0.5251], ["C", 0.3333, 0.8333, 0.5251], ["C", 0.1667, 1.0, 0.5251], ["C", 0.3333, 0.3333, 0.5251], ["C", 0.5, 0.6667, 0.5251], ["C", 0.5, 0.1667, 0.5251], ["C", 0.6667, 0.5, 0.5251], ["C", 0.8333, 0.8333, 0.5251], ["C", 0.6667, 1.0, 0.5251], ["C", 0.8333, 0.3333, 0.5251], ["C", 0.0, 0.6667, 0.5251], ["C", 0.0, 0.1667, 0.5251], ["Si", 0.1667, 0.5, 0.4841], ["Si", 0.3333, 0.8333, 0.4841], ["Si", 0.1667, 1.0, 0.4841], ["Si", 0.3333, 0.3333, 0.4841], ["Si", 0.5, 0.6667, 0.4841], ["Si", 0.5, 0.1667, 0.4841], ["Si", 0.6667, 0.5, 0.4841], ["Si", 0.8333, 0.8333, 0.4841], ["Si", 0.6667, 1.0, 0.4841], ["Si", 0.8333, 0.3333, 0.4841], ["Si", 0.0, 0.6667, 0.4841], ["Si", 0.0, 0.1667, 0.4841], ["C", 0.1667, 0.6667, 0.4705], ["C", 0.3333, 0.0, 0.4705], ["C", 0.1667, 0.1667, 0.4705], ["C", 0.3333, 0.5, 0.4705], ["C", 0.5, 0.8333, 0.4705], ["C", 0.5, 0.3333, 0.4705], ["C", 0.6667, 0.6667, 0.4705], ["C", 0.8333, 0.0, 0.4705], ["C", 0.6667, 0.1667, 0.4705], ["C", 0.8333, 0.5, 0.4705], ["C", 0.0, 0.8333, 0.4705], ["C", 0.0, 0.3333, 0.4705], ["Si", 0.1667, 0.6667, 0.4296], ["Si", 0.3333, 0.0, 0.4296], ["Si", 0.1667, 0.1667, 0.4296], ["Si", 0.3333, 0.5, 0.4296], ["Si", 0.5, 0.8333, 0.4296], ["Si", 0.5, 0.3333, 0.4296], ["Si", 0.6667, 0.6667, 0.4296], ["Si", 0.8333, 0.0, 0.4296], ["Si", 0.6667, 0.1667, 0.4296], ["Si", 0.8333, 0.5, 0.4296], ["Si", 0.0, 0.8333, 0.4296], ["Si", 0.0, 0.3333, 0.4296], ["C", 1.0, 0.5, 0.4161], ["C", 0.1667, 0.8333, 0.4161], ["C", 0.0, 0.0, 0.4161], ["C", 0.1667, 0.3333, 0.4161], ["C", 0.3333, 0.6667, 0.4161], ["C", 0.3333, 0.1667, 0.4161], ["C", 0.5, 0.5, 0.4161], ["C", 0.6667, 0.8333, 0.4161], ["C", 0.5, 1.0, 0.4161], ["C", 0.6667, 0.3333, 0.4161], ["C", 0.8333, 0.6667, 0.4161], ["C", 0.8333, 0.1667, 0.4161], ["Si", 1.0, 0.5, 0.3751], ["Si", 0.1667, 0.8333, 0.3751], ["Si", 0.0, 0.0, 0.3751], ["Si", 0.1667, 0.3333, 0.3751], ["Si", 0.3333, 0.6667, 0.3751], ["Si", 0.3333, 0.1667, 0.3751], ["Si", 0.5, 0.5, 0.3751], ["Si", 0.6667, 0.8333, 0.3751], ["Si", 0.5, 1.0, 0.3751], ["Si", 0.6667, 0.3333, 0.3751], ["Si", 0.8333, 0.6667, 0.3751], ["Si", 0.8333, 0.1667, 0.3751], ["C", 0.1667, 0.6667, 0.3615], ["C", 0.3333, 0.0, 0.3615], ["C", 0.1667, 0.1667, 0.3615], ["C", 0.3333, 0.5, 0.3615], ["C", 0.5, 0.8333, 0.3615], ["C", 0.5, 0.3333, 0.3615], ["C", 0.6667, 0.6667, 0.3615], ["C", 0.8333, 0.0, 0.3615], ["C", 0.6667, 0.1667, 0.3615], ["C", 0.8333, 0.5, 0.3615], ["C", 0.0, 0.8333, 0.3615], ["C", 0.0, 0.3333, 0.3615], ["H", 0.1667, 0.6667, 0.3383], ["H", 0.3333, 0.0, 0.3383], ["H", 0.1667, 0.1667, 0.3383], ["H", 0.3333, 0.5, 0.3383], ["H", 0.5, 0.8333, 0.3383], ["H", 0.5, 0.3333, 0.3383], ["H", 0.6667, 0.6667, 0.3383], ["H", 0.8333, 0.0, 0.3383], ["H", 0.6667, 0.1667, 0.3383], ["H", 0.8333, 0.5, 0.3383], ["H", 0.0, 0.8333, 0.3383], ["H", 0.0, 0.3333, 0.3383], ["Si", 0.0005, 0.4979, 0.0042], ["Si", 0.1644, 0.8399, 0.9988], ["Si", 0.9962, 0.0016, 0.0001], ["Si", 0.1654, 0.3372, 0.0017], ["Si", 0.3303, 0.6701, 0.9997], ["Si", 0.3419, 0.1727, 0.9999], ["Si", 0.4961, 0.4984, 0.9999], ["Si", 0.6573, 0.8369, 0.9988], ["Si", 0.5018, 0.0029, 0.0036], ["Si", 0.6715, 0.3403, 0.0004], ["Si", 0.8375, 0.6755, 0.9994], ["Si", 0.8367, 0.1659, 0.9999], ["C", 0.1666, 0.6722, 0.0131], ["C", 0.3331, 0.0028, 0.0134], ["C", 0.1692, 0.1693, 0.0116], ["C", 0.3332, 0.5038, 0.0136], ["C", 0.4954, 0.8328, 0.015], ["C", 0.5035, 0.3379, 0.0143], ["C", 0.6647, 0.6695, 0.0108], ["C", 0.8287, 0.9977, 0.0135], ["C", 0.6717, 0.1719, 0.0136], ["C", 0.8355, 0.5066, 0.0132], ["C", 0.0009, 0.8387, 0.0142], ["C", 0.9988, 0.3302, 0.016], ["Si", 0.1676, 0.6687, 0.0545], ["Si", 0.3325, 0.0002, 0.0546], ["Si", 0.1671, 0.1669, 0.054], ["Si", 0.3336, 0.501, 0.0546], ["Si", 0.4992, 0.8326, 0.0552], ["Si", 0.5005, 0.3341, 0.0548], ["Si", 0.6664, 0.6675, 0.0537], ["Si", 0.8321, 0.9991, 0.0544], ["Si", 0.6684, 0.168, 0.0547], ["Si", 0.8332, 0.5014, 0.0546], ["Si", 0.0003, 0.8343, 0.0547], ["Si", 0.9994, 0.3319, 0.0557], ["C", 0.1667, 0.5, 0.068], ["C", 0.3333, 0.8333, 0.068], ["C", 0.1667, 1.0, 0.068], ["C", 0.3333, 0.3333, 0.068], ["C", 0.5, 0.6667, 0.068], ["C", 0.5, 0.1667, 0.068], ["C", 0.6667, 0.5, 0.068], ["C", 0.8333, 0.8333, 0.068], ["C", 0.6667, 1.0, 0.068], ["C", 0.8333, 0.3333, 0.068], ["C", 0.0, 0.6667, 0.068], ["C", 0.0, 0.1667, 0.068], ["Si", 0.1667, 0.5, 0.109], ["Si", 0.3333, 0.8333, 0.109], ["Si", 0.1667, 1.0, 0.109], ["Si", 0.3333, 0.3333, 0.109], ["Si", 0.5, 0.6667, 0.109], ["Si", 0.5, 0.1667, 0.109], ["Si", 0.6667, 0.5, 0.109], ["Si", 0.8333, 0.8333, 0.109], ["Si", 0.6667, 1.0, 0.109], ["Si", 0.8333, 0.3333, 0.109], ["Si", 0.0, 0.6667, 0.109], ["Si", 0.0, 0.1667, 0.109], ["C", 0.1667, 0.6667, 0.1226], ["C", 0.3333, 0.0, 0.1226], ["C", 0.1667, 0.1667, 0.1226], ["C", 0.3333, 0.5, 0.1226], ["C", 0.5, 0.8333, 0.1226], ["C", 0.5, 0.3333, 0.1226], ["C", 0.6667, 0.6667, 0.1226], ["C", 0.8333, 0.0, 0.1226], ["C", 0.6667, 0.1667, 0.1226], ["C", 0.8333, 0.5, 0.1226], ["C", 0.0, 0.8333, 0.1226], ["C", 0.0, 0.3333, 0.1226], ["Si", 0.1667, 0.6667, 0.1635], ["Si", 0.3333, 0.0, 0.1635], ["Si", 0.1667, 0.1667, 0.1635], ["Si", 0.3333, 0.5, 0.1635], ["Si", 0.5, 0.8333, 0.1635], ["Si", 0.5, 0.3333, 0.1635], ["Si", 0.6667, 0.6667, 0.1635], ["Si", 0.8333, 0.0, 0.1635], ["Si", 0.6667, 0.1667, 0.1635], ["Si", 0.8333, 0.5, 0.1635], ["Si", 0.0, 0.8333, 0.1635], ["Si", 0.0, 0.3333, 0.1635], ["C", 1.0, 0.5, 0.177], ["C", 0.1667, 0.8333, 0.177], ["C", 0.0, 0.0, 0.177], ["C", 0.1667, 0.3333, 0.177], ["C", 0.3333, 0.6667, 0.177], ["C", 0.3333, 0.1667, 0.177], ["C", 0.5, 0.5, 0.177], ["C", 0.6667, 0.8333, 0.177], ["C", 0.5, 1.0, 0.177], ["C", 0.6667, 0.3333, 0.177], ["C", 0.8333, 0.6667, 0.177], ["C", 0.8333, 0.1667, 0.177], ["Si", 1.0, 0.5, 0.218], ["Si", 0.1667, 0.8333, 0.218], ["Si", 0.0, 0.0, 0.218], ["Si", 0.1667, 0.3333, 0.218], ["Si", 0.3333, 0.6667, 0.218], ["Si", 0.3333, 0.1667, 0.218], ["Si", 0.5, 0.5, 0.218], ["Si", 0.6667, 0.8333, 0.218], ["Si", 0.5, 1.0, 0.218], ["Si", 0.6667, 0.3333, 0.218], ["Si", 0.8333, 0.6667, 0.218], ["Si", 0.8333, 0.1667, 0.218], ["C", 0.1667, 0.6667, 0.2316], ["C", 0.3333, 0.0, 0.2316], ["C", 0.1667, 0.1667, 0.2316], ["C", 0.3333, 0.5, 0.2316], ["C", 0.5, 0.8333, 0.2316], ["C", 0.5, 0.3333, 0.2316], ["C", 0.6667, 0.6667, 0.2316], ["C", 0.8333, 0.0, 0.2316], ["C", 0.6667, 0.1667, 0.2316], ["C", 0.8333, 0.5, 0.2316], ["C", 0.0, 0.8333, 0.2316], ["C", 0.0, 0.3333, 0.2316], ["H", 0.1667, 0.6667, 0.2548], ["H", 0.3333, 0.0, 0.2548], ["H", 0.1667, 0.1667, 0.2548], ["H", 0.3333, 0.5, 0.2548], ["H", 0.5, 0.8333, 0.2548], ["H", 0.5, 0.3333, 0.2548], ["H", 0.6667, 0.6667, 0.2548], ["H", 0.8333, 0.0, 0.2548], ["H", 0.6667, 0.1667, 0.2548], ["H", 0.8333, 0.5, 0.2548], ["H", 0.0, 0.8333, 0.2548], ["H", 0.0, 0.3333, 0.2548], ["B", 0.7307, 0.2838, 0.8194], ["N", 0.6825, 0.3535, 0.8416], ["O", 0.1573, 0.3556, 0.9661], ["O", 0.224, 0.0811, 0.6723], ["B", 0.8226, 0.7889, 0.682], ["B", 0.0747, 0.5902, 0.6536], ["O", 0.554, 0.5878, 0.8775], ["N", 0.9148, 0.2292, 0.7201], ["B", 0.1228, 0.0691, 0.8535], ["O", 0.8079, 0.567, 0.8739], ["B", 0.5202, 0.888, 0.7498], ["O", 0.5491, 0.9665, 0.8183], ["B", 0.5671, 0.9425, 0.9507], ["O", 0.8309, 0.2449, 0.8284], ["O", 0.3779, 0.7957, 0.7597], ["O", 0.8243, 0.7736, 0.8051], ["B", 0.28, 0.1944, 0.8096], ["O", 0.6904, 0.6883, 0.6697], ["O", 0.9773, 0.0243, 0.6291], ["N", 0.5572, 0.211, 0.924], ["B", 0.5506, 0.2993, 0.7858], ["B", 0.4917, 0.4324, 0.8863], ["B", 0.2528, 0.7372, 0.7459], ["B", 0.9948, 0.8493, 0.9588], ["B", 0.5835, 0.1414, 0.7716], ["B", 0.5734, 0.6938, 0.9008], ["B", 0.9138, 0.7557, 0.7869], ["N", 0.1193, 0.4939, 0.9265], ["O", 0.3249, 0.0006, 0.9234], ["N", 0.0209, 0.0398, 0.8781], ["O", 0.2512, 0.3641, 0.6268], ["O", 0.9464, 0.7898, 0.8996], ["N", 0.8868, 0.1956, 0.6297], ["N", 0.8774, 0.6216, 0.774], ["O", 0.6456, 0.8487, 0.6263], ["B", 0.4816, 0.2544, 0.6436], ["O", 0.5265, 0.547, 0.826], ["O", 0.2348, 0.7563, 0.9246], ["B", 0.2702, 0.9498, 0.8587], ["O", 0.9791, 0.3406, 0.6731], ["B", 0.9361, 0.2186, 0.6907], ["O", 0.1276, 0.7234, 0.7609], ["N", 0.3783, 0.6986, 0.6293], ["N", 0.663, 0.256, 0.7926], ["N", 0.45, 0.2901, 0.8138], ["B", 0.8979, 0.2887, 0.855], ["B", 0.7476, 0.8372, 0.8131], ["N", 0.4917, 0.6344, 0.9258], ["N", 0.6024, 0.4614, 0.7814], ["B", 0.1194, 0.8543, 0.7518], ["B", 0.2421, 0.0394, 0.6448], ["B", 0.3262, 0.1023, 0.7623], ["N", 0.2331, 0.1412, 0.7796], ["O", 0.2247, 0.7083, 0.7176], ["N", 0.7116, 0.5017, 0.733], ["O", 0.9993, 0.0212, 0.7493], ["N", 0.0098, 0.4766, 0.6311], ["B", 0.382, 0.4637, 0.6406], ["O", 0.4596, 0.4026, 0.9146], ["B", 0.9561, 0.3352, 0.6442], ["B", 0.292, 0.4337, 0.6927], ["N", 0.762, 0.428, 0.6824], ["B", 0.9266, 0.0999, 0.6451], ["N", 0.658, 0.3381, 0.9634], ["N", 0.969, 0.4619, 0.7504], ["O", 0.0054, 0.6636, 0.6593], ["B", 0.5335, 0.3194, 0.8414], ["N", 0.843, 0.3226, 0.9256], ["B", 0.0255, 0.9087, 0.8823], ["B", 0.5113, 0.2445, 0.9517], ["B", 0.5267, 0.983, 0.8469], ["O", 0.2403, 0.4966, 0.7116], ["O", 0.4769, 0.4767, 0.9643], ["B", 0.0887, 0.0309, 0.7712], ["O", 0.5095, 0.0043, 0.9682], ["N", 0.201, 0.6186, 0.6698], ["O", 0.9069, 0.4148, 0.8663], ["B", 0.4721, 0.0593, 0.92], ["B", 0.9695, 0.4664, 0.92], ["N", 0.5469, 0.9706, 0.9207], ["B", 0.7267, 0.5314, 0.7622], ["B", 0.5923, 0.6424, 0.847], ["N", 0.6379, 0.9949, 0.8668], ["N", 0.3579, 0.1535, 0.6277], ["O", 0.7319, 0.9283, 0.7955], ["O", 0.5049, 0.9662, 0.6277], ["B", 0.7033, 0.2977, 0.9365], ["O", 0.9266, 0.1002, 0.6747], ["N", 0.1875, 0.1655, 0.8323], ["O", 0.8703, 0.7155, 0.9641], ["B", 0.9498, 0.9053, 0.7292], ["B", 0.9653, 0.1278, 0.8892], ["B", 0.7982, 0.4447, 0.8613], ["O", 0.0184, 0.8269, 0.7295], ["N", 0.8228, 0.8545, 0.7104], ["B", 0.2272, 0.6373, 0.9366], ["B", 0.2335, 0.8726, 0.9368], ["B", 0.2163, 0.6025, 0.7005], ["O", 0.4579, 0.2884, 0.6711], ["N", 0.3638, 0.5187, 0.6677], ["B", 0.0349, 0.7995, 0.6543], ["N", 0.3364, 0.6681, 0.9612], ["B", 0.6314, 0.9749, 0.7953], ["B", 0.5116, 0.84, 0.6302], ["B", 0.316, 0.2209, 0.681], ["N", 0.9793, 0.9806, 0.9617], ["O", 0.2713, 0.2972, 0.6977], ["N", 0.4014, 0.9782, 0.8567], ["N", 0.4774, 0.1831, 0.7633], ["B", 0.5273, 0.4528, 0.8058], ["N", 0.6324, 0.322, 0.6326], ["B", 0.7385, 0.4665, 0.7083], ["N", 0.6598, 0.8384, 0.8941], ["N", 0.5996, 0.018, 0.7679], ["O", 0.0097, 0.4728, 0.9699], ["B", 0.4708, 0.4987, 0.9358], ["N", 0.1545, 0.8933, 0.634], ["N", 0.1383, 0.8566, 0.9614], ["O", 0.9549, 0.8424, 0.6698], ["N", 0.5243, 0.5256, 0.6285], ["O", 0.9548, 0.2214, 0.8699], ["N", 0.5839, 0.8484, 0.7284], ["N", 0.6131, 0.8415, 0.9617], ["O", 0.0511, 0.8821, 0.7809], ["B", 0.611, 0.9453, 0.8969], ["B", 0.9814, 0.585, 0.7608], ["N", 0.6796, 0.7924, 0.8419], ["B", 0.9235, 0.0639, 0.948], ["N", 0.9227, 0.123, 0.919], ["B", 0.9399, 0.3447, 0.7353], ["B", 0.9048, 0.6453, 0.8958], ["B", 0.6765, 0.8832, 0.8642], ["B", 0.7009, 0.8574, 0.7192], ["B", 0.0956, 0.4299, 0.9553], ["B", 0.4812, 0.7159, 0.9503], ["B", 0.8676, 0.2051, 0.9342], ["B", 0.3158, 0.6134, 0.6556], ["O", 0.7904, 0.661, 0.6269], ["O", 0.9515, 0.5826, 0.9147], ["O", 0.2565, 0.9729, 0.7472], ["N", 0.1355, 0.9312, 0.861], ["O", 0.3799, 0.1882, 0.9647], ["N", 0.8563, 0.1435, 0.9631], ["B", 0.6666, 0.6276, 0.6423], ["O", 0.4744, 0.3358, 0.8667], ["B", 0.7149, 0.3843, 0.6569]]}, "structure_after_r2scan": {"lattice_angstrom": [[9.228, 5.328, 0.0], [-9.228, 5.328, 0.0], [0.0, 0.0, 46.206]], "sites_fractional": [["Si", 0.0033, 0.4956, 0.5944], ["Si", 0.1652, 0.8438, 0.5966], ["Si", 0.9951, 0.0024, 0.5935], ["Si", 0.1853, 0.3391, 0.5929], ["Si", 0.337, 0.6698, 0.593], ["Si", 0.3389, 0.1648, 0.5917], ["Si", 0.5077, 0.5062, 0.5911], ["Si", 0.6669, 0.8373, 0.5906], ["Si", 0.502, 0.9977, 0.5925], ["Si", 0.6647, 0.3322, 0.5945], ["Si", 0.8276, 0.6662, 0.5921], ["Si", 0.8445, 0.1719, 0.5929], ["C", 0.1661, 0.6712, 0.5826], ["C", 0.3341, 0.9969, 0.5793], ["C", 0.1687, 0.1645, 0.5801], ["C", 0.3398, 0.5063, 0.5781], ["C", 0.5, 0.8341, 0.5773], ["C", 0.5025, 0.3348, 0.579], ["C", 0.6688, 0.6718, 0.5774], ["C", 0.8334, 0.0026, 0.5784], ["C", 0.6706, 0.1687, 0.5811], ["C", 0.8343, 0.499, 0.5814], ["C", 0.9974, 0.8345, 0.5808], ["C", 0.0108, 0.3368, 0.5791], ["Si", 0.1663, 0.668, 0.5399], ["Si", 0.3328, 0.9981, 0.5387], ["Si", 0.1664, 0.166, 0.5389], ["Si", 0.3341, 0.5014, 0.5381], ["Si", 0.4995, 0.833, 0.5377], ["Si", 0.5005, 0.3334, 0.5384], ["Si", 0.6666, 0.6677, 0.5376], ["Si", 0.8333, 0.0004, 0.5382], ["Si", 0.6673, 0.167, 0.5392], ["Si", 0.8333, 0.4992, 0.5394], ["Si", 0.9996, 0.8335, 0.5393], ["Si", 0.0025, 0.3341, 0.5387], ["C", 0.1667, 0.5, 0.5251], ["C", 0.3333, 0.8333, 0.5251], ["C", 0.1667, 1.0, 0.5251], ["C", 0.3333, 0.3333, 0.5251], ["C", 0.5, 0.6667, 0.5251], ["C", 0.5, 0.1667, 0.5251], ["C", 0.6667, 0.5, 0.5251], ["C", 0.8333, 0.8333, 0.5251], ["C", 0.6667, 1.0, 0.5251], ["C", 0.8333, 0.3333, 0.5251], ["C", 0.0, 0.6667, 0.5251], ["C", 0.0, 0.1667, 0.5251], ["Si", 0.1667, 0.5, 0.4841], ["Si", 0.3333, 0.8333, 0.4841], ["Si", 0.1667, 1.0, 0.4841], ["Si", 0.3333, 0.3333, 0.4841], ["Si", 0.5, 0.6667, 0.4841], ["Si", 0.5, 0.1667, 0.4841], ["Si", 0.6667, 0.5, 0.4841], ["Si", 0.8333, 0.8333, 0.4841], ["Si", 0.6667, 1.0, 0.4841], ["Si", 0.8333, 0.3333, 0.4841], ["Si", 0.0, 0.6667, 0.4841], ["Si", 0.0, 0.1667, 0.4841], ["C", 0.1667, 0.6667, 0.4705], ["C", 0.3333, 0.0, 0.4705], ["C", 0.1667, 0.1667, 0.4705], ["C", 0.3333, 0.5, 0.4705], ["C", 0.5, 0.8333, 0.4705], ["C", 0.5, 0.3333, 0.4705], ["C", 0.6667, 0.6667, 0.4705], ["C", 0.8333, 0.0, 0.4705], ["C", 0.6667, 0.1667, 0.4705], ["C", 0.8333, 0.5, 0.4705], ["C", 0.0, 0.8333, 0.4705], ["C", 0.0, 0.3333, 0.4705], ["Si", 0.1667, 0.6667, 0.4296], ["Si", 0.3333, 0.0, 0.4296], ["Si", 0.1667, 0.1667, 0.4296], ["Si", 0.3333, 0.5, 0.4296], ["Si", 0.5, 0.8333, 0.4296], ["Si", 0.5, 0.3333, 0.4296], ["Si", 0.6667, 0.6667, 0.4296], ["Si", 0.8333, 0.0, 0.4296], ["Si", 0.6667, 0.1667, 0.4296], ["Si", 0.8333, 0.5, 0.4296], ["Si", 0.0, 0.8333, 0.4296], ["Si", 0.0, 0.3333, 0.4296], ["C", 1.0, 0.5, 0.4161], ["C", 0.1667, 0.8333, 0.4161], ["C", 0.0, 0.0, 0.4161], ["C", 0.1667, 0.3333, 0.4161], ["C", 0.3333, 0.6667, 0.4161], ["C", 0.3333, 0.1667, 0.4161], ["C", 0.5, 0.5, 0.4161], ["C", 0.6667, 0.8333, 0.4161], ["C", 0.5, 1.0, 0.4161], ["C", 0.6667, 0.3333, 0.4161], ["C", 0.8333, 0.6667, 0.4161], ["C", 0.8333, 0.1667, 0.4161], ["Si", 1.0, 0.5, 0.3751], ["Si", 0.1667, 0.8333, 0.3751], ["Si", 0.0, 0.0, 0.3751], ["Si", 0.1667, 0.3333, 0.3751], ["Si", 0.3333, 0.6667, 0.3751], ["Si", 0.3333, 0.1667, 0.3751], ["Si", 0.5, 0.5, 0.3751], ["Si", 0.6667, 0.8333, 0.3751], ["Si", 0.5, 1.0, 0.3751], ["Si", 0.6667, 0.3333, 0.3751], ["Si", 0.8333, 0.6667, 0.3751], ["Si", 0.8333, 0.1667, 0.3751], ["C", 0.1667, 0.6667, 0.3615], ["C", 0.3333, 0.0, 0.3615], ["C", 0.1667, 0.1667, 0.3615], ["C", 0.3333, 0.5, 0.3615], ["C", 0.5, 0.8333, 0.3615], ["C", 0.5, 0.3333, 0.3615], ["C", 0.6667, 0.6667, 0.3615], ["C", 0.8333, 0.0, 0.3615], ["C", 0.6667, 0.1667, 0.3615], ["C", 0.8333, 0.5, 0.3615], ["C", 0.0, 0.8333, 0.3615], ["C", 0.0, 0.3333, 0.3615], ["H", 0.1667, 0.6667, 0.3383], ["H", 0.3333, 0.0, 0.3383], ["H", 0.1667, 0.1667, 0.3383], ["H", 0.3333, 0.5, 0.3383], ["H", 0.5, 0.8333, 0.3383], ["H", 0.5, 0.3333, 0.3383], ["H", 0.6667, 0.6667, 0.3383], ["H", 0.8333, 0.0, 0.3383], ["H", 0.6667, 0.1667, 0.3383], ["H", 0.8333, 0.5, 0.3383], ["H", 0.0, 0.8333, 0.3383], ["H", 0.0, 0.3333, 0.3383], ["Si", 0.9978, 0.4937, 0.0036], ["Si", 0.1614, 0.8347, 0.9986], ["Si", 0.9936, 0.9967, 0.9999], ["Si", 0.1631, 0.3331, 0.0016], ["Si", 0.327, 0.6654, 0.9994], ["Si", 0.3395, 0.168, 0.9995], ["Si", 0.4931, 0.4929, 0.0001], ["Si", 0.6543, 0.8309, 0.9982], ["Si", 0.4999, 0.9988, 0.0029], ["Si", 0.6681, 0.3352, 0.9997], ["Si", 0.8347, 0.6699, 0.9994], ["Si", 0.8336, 0.1609, 0.9998], ["C", 0.1636, 0.6677, 0.0132], ["C", 0.3311, 0.9984, 0.0133], ["C", 0.167, 0.1653, 0.0116], ["C", 0.3309, 0.4999, 0.0138], ["C", 0.4934, 0.8291, 0.0149], ["C", 0.501, 0.3334, 0.0143], ["C", 0.6622, 0.6647, 0.011], ["C", 0.8265, 0.9933, 0.0135], ["C", 0.669, 0.1681, 0.0136], ["C", 0.8329, 0.5018, 0.0132], ["C", 0.9985, 0.8343, 0.0144], ["C", 0.9964, 0.3266, 0.016], ["Si", 0.1671, 0.6679, 0.0544], ["Si", 0.3322, 0.9993, 0.0544], ["Si", 0.1669, 0.1662, 0.0539], ["Si", 0.3331, 0.5003, 0.0545], ["Si", 0.4987, 0.8319, 0.0549], ["Si", 0.5002, 0.3332, 0.0547], ["Si", 0.6659, 0.6667, 0.0536], ["Si", 0.8315, 0.9981, 0.0543], ["Si", 0.668, 0.1675, 0.0544], ["Si", 0.8327, 0.5004, 0.0544], ["Si", 1.0, 0.8336, 0.0546], ["Si", 0.9989, 0.3312, 0.0555], ["C", 0.1667, 0.5, 0.068], ["C", 0.3333, 0.8333, 0.068], ["C", 0.1667, 1.0, 0.068], ["C", 0.3333, 0.3333, 0.068], ["C", 0.5, 0.6667, 0.068], ["C", 0.5, 0.1667, 0.068], ["C", 0.6667, 0.5, 0.068], ["C", 0.8333, 0.8333, 0.068], ["C", 0.6667, 1.0, 0.068], ["C", 0.8333, 0.3333, 0.068], ["C", 0.0, 0.6667, 0.068], ["C", 0.0, 0.1667, 0.068], ["Si", 0.1667, 0.5, 0.109], ["Si", 0.3333, 0.8333, 0.109], ["Si", 0.1667, 1.0, 0.109], ["Si", 0.3333, 0.3333, 0.109], ["Si", 0.5, 0.6667, 0.109], ["Si", 0.5, 0.1667, 0.109], ["Si", 0.6667, 0.5, 0.109], ["Si", 0.8333, 0.8333, 0.109], ["Si", 0.6667, 1.0, 0.109], ["Si", 0.8333, 0.3333, 0.109], ["Si", 0.0, 0.6667, 0.109], ["Si", 0.0, 0.1667, 0.109], ["C", 0.1667, 0.6667, 0.1226], ["C", 0.3333, 0.0, 0.1226], ["C", 0.1667, 0.1667, 0.1226], ["C", 0.3333, 0.5, 0.1226], ["C", 0.5, 0.8333, 0.1226], ["C", 0.5, 0.3333, 0.1226], ["C", 0.6667, 0.6667, 0.1226], ["C", 0.8333, 0.0, 0.1226], ["C", 0.6667, 0.1667, 0.1226], ["C", 0.8333, 0.5, 0.1226], ["C", 0.0, 0.8333, 0.1226], ["C", 0.0, 0.3333, 0.1226], ["Si", 0.1667, 0.6667, 0.1635], ["Si", 0.3333, 0.0, 0.1635], ["Si", 0.1667, 0.1667, 0.1635], ["Si", 0.3333, 0.5, 0.1635], ["Si", 0.5, 0.8333, 0.1635], ["Si", 0.5, 0.3333, 0.1635], ["Si", 0.6667, 0.6667, 0.1635], ["Si", 0.8333, 0.0, 0.1635], ["Si", 0.6667, 0.1667, 0.1635], ["Si", 0.8333, 0.5, 0.1635], ["Si", 0.0, 0.8333, 0.1635], ["Si", 0.0, 0.3333, 0.1635], ["C", 1.0, 0.5, 0.177], ["C", 0.1667, 0.8333, 0.177], ["C", 0.0, 0.0, 0.177], ["C", 0.1667, 0.3333, 0.177], ["C", 0.3333, 0.6667, 0.177], ["C", 0.3333, 0.1667, 0.177], ["C", 0.5, 0.5, 0.177], ["C", 0.6667, 0.8333, 0.177], ["C", 0.5, 1.0, 0.177], ["C", 0.6667, 0.3333, 0.177], ["C", 0.8333, 0.6667, 0.177], ["C", 0.8333, 0.1667, 0.177], ["Si", 1.0, 0.5, 0.218], ["Si", 0.1667, 0.8333, 0.218], ["Si", 0.0, 0.0, 0.218], ["Si", 0.1667, 0.3333, 0.218], ["Si", 0.3333, 0.6667, 0.218], ["Si", 0.3333, 0.1667, 0.218], ["Si", 0.5, 0.5, 0.218], ["Si", 0.6667, 0.8333, 0.218], ["Si", 0.5, 1.0, 0.218], ["Si", 0.6667, 0.3333, 0.218], ["Si", 0.8333, 0.6667, 0.218], ["Si", 0.8333, 0.1667, 0.218], ["C", 0.1667, 0.6667, 0.2316], ["C", 0.3333, 0.0, 0.2316], ["C", 0.1667, 0.1667, 0.2316], ["C", 0.3333, 0.5, 0.2316], ["C", 0.5, 0.8333, 0.2316], ["C", 0.5, 0.3333, 0.2316], ["C", 0.6667, 0.6667, 0.2316], ["C", 0.8333, 0.0, 0.2316], ["C", 0.6667, 0.1667, 0.2316], ["C", 0.8333, 0.5, 0.2316], ["C", 0.0, 0.8333, 0.2316], ["C", 0.0, 0.3333, 0.2316], ["H", 0.1667, 0.6667, 0.2548], ["H", 0.3333, 0.0, 0.2548], ["H", 0.1667, 0.1667, 0.2548], ["H", 0.3333, 0.5, 0.2548], ["H", 0.5, 0.8333, 0.2548], ["H", 0.5, 0.3333, 0.2548], ["H", 0.6667, 0.6667, 0.2548], ["H", 0.8333, 0.0, 0.2548], ["H", 0.6667, 0.1667, 0.2548], ["H", 0.8333, 0.5, 0.2548], ["H", 0.0, 0.8333, 0.2548], ["H", 0.0, 0.3333, 0.2548], ["B", 0.7051, 0.2428, 0.8206], ["N", 0.6572, 0.3125, 0.8431], ["O", 0.1517, 0.3475, 0.9661], ["O", 0.2279, 0.0744, 0.673], ["B", 0.8198, 0.7755, 0.6831], ["B", 0.0721, 0.5821, 0.6527], ["O", 0.5275, 0.555, 0.8782], ["N", 0.9016, 0.2007, 0.7193], ["B", 0.0998, 0.039, 0.8546], ["O", 0.7779, 0.528, 0.8749], ["B", 0.4951, 0.8494, 0.7481], ["O", 0.5106, 0.9164, 0.8185], ["B", 0.5618, 0.9308, 0.9501], ["O", 0.8094, 0.2086, 0.8295], ["O", 0.3552, 0.7427, 0.7577], ["O", 0.7907, 0.7279, 0.8048], ["B", 0.258, 0.1587, 0.8116], ["O", 0.6893, 0.6785, 0.6699], ["O", 0.9702, 0.0096, 0.6285], ["N", 0.5523, 0.1962, 0.9241], ["B", 0.5247, 0.258, 0.7876], ["B", 0.4699, 0.4024, 0.8875], ["B", 0.2256, 0.6973, 0.7464], ["B", 0.9888, 0.8395, 0.9586], ["B", 0.5534, 0.0998, 0.7727], ["B", 0.5538, 0.6659, 0.9007], ["B", 0.8863, 0.7094, 0.7888], ["N", 0.1123, 0.4805, 0.926], ["O", 0.3192, 0.9891, 0.9229], ["N", 0.99, 0.006, 0.8779], ["O", 0.2532, 0.3588, 0.6264], ["O", 0.912, 0.7567, 0.8985], ["N", 0.8854, 0.1855, 0.6294], ["N", 0.854, 0.5758, 0.7762], ["O", 0.6448, 0.8455, 0.6263], ["B", 0.483, 0.253, 0.6441], ["O", 0.4978, 0.5081, 0.8268], ["O", 0.2232, 0.743, 0.9246], ["B", 0.2514, 0.9236, 0.8603], ["O", 0.9859, 0.3243, 0.6731], ["B", 0.9297, 0.1974, 0.6904], ["O", 0.1061, 0.6833, 0.7637], ["N", 0.3773, 0.6949, 0.6296], ["N", 0.6356, 0.2125, 0.7941], ["N", 0.4264, 0.2512, 0.8156], ["B", 0.8826, 0.263, 0.8549], ["B", 0.7095, 0.7873, 0.8124], ["N", 0.4738, 0.6127, 0.9262], ["N", 0.5802, 0.4227, 0.7831], ["B", 0.095, 0.8123, 0.7548], ["B", 0.2445, 0.0369, 0.6452], ["B", 0.3001, 0.0606, 0.7647], ["N", 0.2075, 0.0957, 0.7827], ["O", 0.188, 0.679, 0.7182], ["N", 0.6898, 0.4607, 0.7345], ["O", 0.9723, 0.9787, 0.7538], ["N", 0.0103, 0.4644, 0.6311], ["B", 0.3824, 0.4596, 0.6409], ["O", 0.4408, 0.3781, 0.9162], ["B", 0.9597, 0.3234, 0.6445], ["B", 0.2876, 0.4264, 0.6925], ["N", 0.7624, 0.4121, 0.6832], ["B", 0.9177, 0.0838, 0.6444], ["N", 0.6538, 0.3323, 0.9627], ["N", 0.9532, 0.4231, 0.7526], ["O", 0.0021, 0.6564, 0.6551], ["B", 0.5089, 0.2806, 0.8432], ["N", 0.8363, 0.3081, 0.9253], ["B", 0.9993, 0.8782, 0.8828], ["B", 0.5063, 0.2346, 0.9511], ["B", 0.5029, 0.9503, 0.8467], ["O", 0.2337, 0.4871, 0.7113], ["O", 0.469, 0.4648, 0.9652], ["B", 0.0621, 0.9851, 0.7754], ["O", 0.5095, 0.9977, 0.9678], ["N", 0.1966, 0.6119, 0.6696], ["O", 0.8921, 0.3914, 0.865], ["B", 0.4659, 0.0447, 0.9189], ["B", 0.9618, 0.4506, 0.919], ["N", 0.5379, 0.9534, 0.9202], ["B", 0.7041, 0.4874, 0.7639], ["B", 0.5654, 0.6046, 0.8475], ["N", 0.6163, 0.9614, 0.8658], ["N", 0.3593, 0.1519, 0.628], ["O", 0.68, 0.8645, 0.7936], ["O", 0.5037, 0.9623, 0.6276], ["B", 0.6975, 0.286, 0.9361], ["O", 0.9119, 0.0774, 0.6737], ["N", 0.166, 0.1375, 0.834], ["O", 0.8664, 0.7055, 0.9643], ["B", 0.9287, 0.8699, 0.7325], ["B", 0.9455, 0.1017, 0.8889], ["B", 0.7741, 0.409, 0.8616], ["O", 0.9927, 0.7872, 0.7328], ["N", 0.8114, 0.831, 0.7119], ["B", 0.2185, 0.6249, 0.936], ["B", 0.2271, 0.8622, 0.9364], ["B", 0.2014, 0.5873, 0.7003], ["O", 0.4588, 0.2853, 0.6716], ["N", 0.3601, 0.5125, 0.6676], ["B", 0.0337, 0.7954, 0.6539], ["N", 0.329, 0.6607, 0.961], ["B", 0.5888, 0.9221, 0.7949], ["B", 0.5105, 0.8363, 0.6305], ["B", 0.3166, 0.2158, 0.6815], ["N", 0.9716, 0.9695, 0.9617], ["O", 0.2676, 0.29, 0.6973], ["N", 0.3859, 0.9611, 0.8577], ["N", 0.4509, 0.146, 0.7646], ["B", 0.5035, 0.4136, 0.8071], ["N", 0.6336, 0.3198, 0.6327], ["B", 0.7302, 0.4386, 0.7099], ["N", 0.6415, 0.8094, 0.8939], ["N", 0.5635, 0.9736, 0.768], ["O", 0.0061, 0.4672, 0.9695], ["B", 0.4544, 0.479, 0.9365], ["N", 0.1531, 0.8922, 0.6338], ["N", 0.1333, 0.8491, 0.9613], ["O", 0.9538, 0.8317, 0.6711], ["N", 0.5244, 0.5221, 0.6286], ["O", 0.9451, 0.2036, 0.8707], ["N", 0.5665, 0.8267, 0.7254], ["N", 0.6056, 0.8276, 0.9611], ["O", 0.0257, 0.8366, 0.7845], ["B", 0.596, 0.9193, 0.8962], ["B", 0.9609, 0.544, 0.7634], ["N", 0.6529, 0.7535, 0.842], ["B", 0.9114, 0.0484, 0.9481], ["N", 0.9058, 0.1013, 0.919], ["B", 0.9272, 0.3114, 0.7361], ["B", 0.8796, 0.6151, 0.8952], ["B", 0.6537, 0.8487, 0.8635], ["B", 0.6876, 0.8362, 0.719], ["B", 0.0895, 0.4206, 0.9548], ["B", 0.4718, 0.7013, 0.95], ["B", 0.8582, 0.1896, 0.9339], ["B", 0.3127, 0.6075, 0.6559], ["O", 0.7898, 0.6599, 0.6265], ["O", 0.9428, 0.5656, 0.9134], ["O", 0.232, 0.9302, 0.75], ["N", 0.1163, 0.9041, 0.8632], ["O", 0.3756, 0.1785, 0.9645], ["N", 0.848, 0.1324, 0.9632], ["B", 0.6661, 0.623, 0.6423], ["O", 0.4536, 0.3035, 0.8686], ["B", 0.7172, 0.3755, 0.6574]]}, "definitions": "The barrier for holes is the channel's valence edge less the insulator's, and that for electrons is the insulator's conduction edge less the channel's. By our own rule, the glass's valence edge passes over one filled level for every 20 anions, which in oxides usually puts it 0.2 to 0.7 eV under the highest, and with nitrogen can put it further. Its conduction edge passes over up to as many empty levels that are spread over fewer than ten atoms.", "run_times": ["r²SCAN and HSE06 on the channel's crystal (8 atoms): 8 s on 16 vCPUs (Intel Xeon).", "melt, quench and vibrations of the glass with PET-MAD, 6 runs (143 atoms): 3,389 to 4,560 s each on 4 vCPUs (AMD EPYC).", "r²SCAN relaxation of the glass in the DFT code, 6 runs (143 atoms): 222 to 706 s each on 16 vCPUs (AMD EPYC).", "levels of the glass in the DFT code, once with HSE06 and twice with dielectric-dependent PBE0, 6 runs (143 atoms): 237 to 457 s each on 16 vCPUs (AMD EPYC, Intel Xeon).", "melt and quench of the insulator on the channel with PET-MAD, 10 runs (314 atoms): 1,373 to 3,285 s each on 16 vCPUs (AMD EPYC).", "r²SCAN relaxation of the stack in the DFT code, 10 runs (410 atoms): 186 to 609 s each on 16 vCPUs (Intel Xeon)."]}